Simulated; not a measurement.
{"material": "amorphous SiO₂/largely crystalline HfO₂ with an oxide layer of 50% Ge and 50% Rb, at 3.6×10¹⁴ cations/cm²", "family": "thinner and thicker dipole layers between amorphous silica and largely crystalline hafnia", "design": {"dopant": "Rb", "codopant": "Ge", "share": 50, "cations": 4}, "added_cations_1e14_per_cm2": {"Ge": 1.81, "Rb": 1.81}, "method": "Learned potentials made this structure. NEP89 quenched the two films, and PET-MAD relaxed them, and then, with every mass set to 25 u, melted the middle of the stack at 5000 K, held it at 3200 K for 4.5 ps, cooled it to 1400 K in 9 ps and then to 100 K, and relaxed it. r²SCAN at 500 eV (PAW, Γ point, dipole correction) then relaxed it for up to 12 steps, towards 0.12 eV/Å. Atoms tagged 0 stayed where the potentials put them, and those tagged 2 moved as one body. The undoped stacks' and crystalline oxides' values were calculated beforehand in the DFT code, with the same PAW files. A threshold shift is the vacuum step of a blank, which is the same stack with a layer of HfO₂, less this stack's. The blank's layer has as many cations as this one. What HSE06 adds to the blank is taken from a blank with eight. No cell was tested for whether bonds still join the silica to the hafnia.", "check_against_measurements": "At this dose the method failed its check. With La, Al and Y, mean shifts from the blank were 0.165 V off, where predicting no shift gives 0.166, though the three came out in the measured order. From the stack with no layer, which wasn't the check's zero, they were 0.05 V off. The measured values were interpolated or scaled from other doses, and the other elements and quantities are unchecked at this one. No measured shift was compared for Ge. No measured shift was compared for Rb.", "limits": "There is no silicon channel, gate metal or fixed charge, and the layer was put at the interface by hand. The potentials have no explicit long-range electrostatics. PET-MAD's energies favour large dipoles more than r²SCAN's do, so it probably exaggerates differences between layers. The slab's free faces can set its gap. The melt's height is fixed by an assumed volume for each oxide, which the added thickness mostly repeats.", "note": "This is one small glass. Its step scatters from glass to glass by 0.6 to 1.2 V, depending on the layer, so only the mean of many is a prediction. A state's shares are as the DFT code divides it among the atoms, and another division would give other shares.", "zero_of_the_shifts": "The blank only adds HfO₂ to HfO₂, which should shift nothing, yet its vacuum step lies 0.21 ± 0.05 V from that of the stack with no layer, for an unknown cause. So the zero of these shifts is unsure by about that much, and those from the blank were mostly more negative than the measured ones.", "threshold_shift_of_all_cells_V": {"mean": -0.811, "standard_error": 0.086, "cells": 125, "mean_from_the_stack_with_no_layer": -0.596}, "r2SCAN": {"vacuum_step_hafnia_less_silica_eV": -2.305, "slab_gap_eV": 3.459, "highest_filled_state_shares": {"O": 0.95, "Si": 0.05, "Hf": 0.0, "Ge": 0.0, "Rb": 0.0}, "lowest_empty_state_shares": {"O": 0.44, "Si": 0.0, "Hf": 0.49, "Ge": 0.06, "Rb": 0.0}, "threshold_shift_V": 1.642, "largest_force_left_eV_per_angstrom": 0.054, "dopants": {"Ge": {"effective_coordination_number": 3.99, "oxygen_bond_angstrom": 1.752, "share_of_its_oxygens_on_Si": 0.29, "share_of_its_oxygens_on_Hf": 0.57}, "Rb": {"effective_coordination_number": 6.23, "oxygen_bond_angstrom": 3.08, "share_of_its_oxygens_on_Si": 0.79, "share_of_its_oxygens_on_Hf": 0.57}}, "Si_O_Si_bridges": 44, "oxygens_on_one_Si": 9, "O_O_bonds": 0}, "structure_from_the_learned_potentials": {"cell_angstrom": [10.5, 10.5, 28.0], "elements": "O Si Si O Si Si O O O O O O O O Si Si O Si O O Si O Si O O O O O O O O O Si Si Si Si O Si O O O O O O O O O Si Si Si O O Si O Si Si Si O O Si O Si O O O O O O O O Si O O O O Hf O Hf Hf O O Hf O O Hf O O O O O O O O O Hf O O O O Hf Hf O Hf Hf Hf O O Hf O Hf O O Hf Hf Hf O Hf O Hf Hf O Hf O O O O O O O O O O O O Hf O O Hf O O Hf Hf O O O O O Ge O Ge Rb O Rb", "tags": "001111010100100111101010100001111000001110011111100001000101111000001001212112212111211222221112121212211222212222211212111111122121111222211212111111111", "positions_angstrom": [[3.792, 8.636, 7.715], [7.759, 6.128, 5.982], [9.134, 0.925, 9.251], [2.864, 7.674, 14.265], [10.298, 8.763, 8.804], [1.087, 10.375, 10.749], [2.529, 9.743, 5.786], [4.211, 5.248, 9.923], [0.84, 8.974, 7.589], [9.644, 7.323, 9.052], [9.82, 1.981, 8.118], [0.315, 0.647, 6.098], [1.073, 10.034, 12.321], [5.934, 2.507, 5.692], [5.158, 8.145, 8.456], [3.585, 9.057, 13.936], [8.458, 3.192, 11.623], [3.152, 1.285, 9.111], [5.132, 1.658, 10.925], [5.305, 6.587, 8.074], [1.74, 3.351, 13.48], [7.894, 6.068, 7.593], [5.056, 5.269, 11.304], [7.062, 10.428, 5.646], [6.652, 3.278, 9.569], [6.581, 5.103, 5.534], [7.075, 1.338, 7.844], [5.059, 8.904, 5.408], [7.426, 7.683, 5.573], [5.146, 8.445, 10.038], [4.743, 6.688, 12.012], [2.982, 2.723, 9.933], [7.634, 4.081, 10.552], [0.003, 4.905, 6.121], [1.467, 10.311, 6.871], [2.9, 5.617, 5.915], [6.392, 8.9, 7.714], [5.436, 4.038, 5.999], [4.472, 3.958, 12.04], [6.51, 8.665, 12.317], [7.686, 1.051, 10.049], [0.161, 3.307, 5.968], [8.515, 2.015, 5.795], [6.669, 5.194, 11.26], [2.679, 2.338, 12.547], [10.386, 0.917, 10.366], [2.6, 0.264, 10.299], [9.345, 2.917, 12.934], [6.222, 1.678, 9.307], [7.073, 1.446, 6.225], [10.377, 5.223, 7.72], [4.625, 1.343, 8.423], [3.629, 8.592, 6.079], [8.794, 4.958, 9.831], [6.535, 8.962, 6.075], [9.963, 1.967, 6.498], [4.356, 5.309, 8.339], [1.454, 2.384, 14.845], [9.2, 5.596, 5.4], [3.861, 2.608, 11.316], [0.676, 8.92, 10.156], [5.08, 8.238, 11.626], [9.171, 9.902, 8.64], [1.372, 5.433, 5.447], [4.016, 4.548, 5.328], [2.956, 5.472, 7.54], [5.168, 4.098, 7.614], [2.117, 0.875, 7.944], [8.438, 3.548, 14.148], [3.246, 7.139, 5.507], [9.157, 5.873, 8.573], [3.941, 9.124, 12.342], [4.3, 7.51, 22.672], [0.984, 4.102, 18.9], [0.802, 10.324, 22.627], [6.305, 2.542, 18.604], [9.058, 1.279, 16.39], [0.802, 3.704, 21.137], [4.302, 8.956, 21.15], [10.064, 3.695, 16.851], [6.054, 5.119, 20.656], [2.396, 10.458, 18.505], [6.449, 2.73, 16.667], [2.391, 9.136, 17.001], [4.301, 3.703, 21.139], [7.937, 5.133, 16.816], [0.662, 6.78, 15.493], [6.054, 10.369, 20.666], [0.801, 5.07, 22.612], [7.799, 10.323, 22.627], [7.804, 5.07, 22.612], [2.552, 5.118, 20.656], [7.637, 1.053, 18.778], [4.336, 6.494, 18.928], [0.937, 0.454, 13.988], [7.799, 2.266, 22.668], [7.82, 3.757, 19.011], [7.799, 7.51, 22.671], [7.567, 10.111, 14.633], [6.05, 6.366, 22.242], [9.467, 0.306, 18.603], [4.299, 2.264, 22.67], [0.802, 8.957, 21.152], [3.017, 5.087, 18.597], [8.288, 3.232, 16.038], [2.552, 2.589, 20.855], [9.552, 7.843, 20.86], [7.801, 8.957, 21.151], [9.55, 10.37, 20.671], [4.151, 7.91, 17.632], [6.05, 7.843, 20.859], [2.551, 10.37, 20.668], [9.55, 6.364, 22.242], [9.55, 1.122, 22.251], [2.551, 6.365, 22.242], [0.66, 9.303, 18.973], [9.568, 4.918, 18.447], [0.801, 2.266, 22.667], [1.432, 2.748, 17.006], [6.051, 1.118, 22.249], [0.6, 1.354, 18.338], [0.59, 7.984, 17.05], [2.635, 4.288, 16.71], [2.808, 10.376, 14.401], [4.564, 6.287, 16.042], [2.289, 6.723, 17.47], [4.438, 3.602, 18.983], [9.55, 2.591, 20.857], [4.305, 10.322, 22.624], [7.295, 7.284, 14.641], [4.302, 5.069, 22.613], [6.183, 7.982, 17.352], [10.03, 6.732, 18.162], [2.948, 1.502, 17.383], [2.528, 6.052, 15.385], [9.552, 5.118, 20.655], [6.049, 2.59, 20.856], [7.8, 3.705, 21.138], [2.552, 7.844, 20.86], [4.09, 9.376, 18.983], [6.536, 6.476, 16.268], [2.551, 1.12, 22.25], [9.142, 9.274, 17.242], [0.801, 7.51, 22.671], [5.034, 9.118, 14.749], [2.433, 4.712, 13.914], [9.751, 1.419, 13.356], [8.908, 10.173, 15.72], [10.465, 9.608, 15.105], [6.607, 8.759, 14.055], [4.634, 1.919, 14.819], [0.295, 3.712, 12.805], [0.077, 7.102, 12.573]]}, "structure_after_r2SCAN": {"cell_angstrom": [10.5, 10.5, 28.0], "elements": "O Si Si O Si Si O O O O O O O O Si Si O Si O O Si O Si O O O O O O O O O Si Si Si Si O Si O O O O O O O O O Si Si Si O O Si O Si Si Si O O Si O Si O O O O O O O O Si O O O O Hf O Hf Hf O O Hf O O Hf O O O O O O O O O Hf O O O O Hf Hf O Hf Hf Hf O O Hf O Hf O O Hf Hf Hf O Hf O Hf Hf O Hf O O O O O O O O O O O O Hf O O Hf O O Hf Hf O O O O O Ge O Ge Rb O Rb", "tags": "001111010100100111101010100001111000001110011111100001000101111000001001212112212111211222221112121212211222212222211212111111122121111222211212111111111", "positions_angstrom": [[3.792, 8.636, 7.715], [7.759, 6.128, 5.982], [9.151, 0.926, 9.258], [3.168, 7.802, 14.372], [10.304, 8.762, 8.806], [1.113, 10.371, 10.746], [2.529, 9.743, 5.786], [4.233, 5.241, 9.929], [0.84, 8.974, 7.589], [9.647, 7.325, 9.053], [9.82, 1.981, 8.118], [0.315, 0.647, 6.098], [1.168, 10.039, 12.323], [5.934, 2.507, 5.692], [5.158, 8.145, 8.456], [3.834, 9.19, 13.958], [8.54, 3.223, 11.651], [3.157, 1.282, 9.108], [5.148, 1.668, 10.934], [5.305, 6.587, 8.074], [1.831, 3.477, 13.524], [7.894, 6.068, 7.593], [5.087, 5.272, 11.305], [7.062, 10.428, 5.646], [6.682, 3.28, 9.59], [6.581, 5.103, 5.534], [7.075, 1.338, 7.844], [5.059, 8.904, 5.408], [7.426, 7.683, 5.573], [5.192, 8.443, 10.036], [4.794, 6.702, 12.007], [2.984, 2.714, 9.952], [7.675, 4.075, 10.57], [0.003, 4.905, 6.121], [1.467, 10.311, 6.871], [2.9, 5.617, 5.915], [6.392, 8.9, 7.714], [5.436, 4.038, 5.999], [4.483, 3.97, 12.047], [6.658, 8.628, 12.276], [7.703, 1.057, 10.051], [0.161, 3.307, 5.968], [8.515, 2.015, 5.795], [6.698, 5.17, 11.29], [2.691, 2.387, 12.586], [10.414, 0.91, 10.367], [2.626, 0.253, 10.294], [9.466, 3.004, 12.948], [6.242, 1.686, 9.301], [7.073, 1.446, 6.225], [10.377, 5.223, 7.72], [4.625, 1.343, 8.423], [3.629, 8.592, 6.079], [8.81, 4.96, 9.834], [6.535, 8.962, 6.075], [9.963, 1.967, 6.498], [4.356, 5.309, 8.339], [1.582, 2.522, 14.894], [9.2, 5.596, 5.4], [3.882, 2.616, 11.32], [0.696, 8.92, 10.153], [5.196, 8.24, 11.623], [9.181, 9.903, 8.654], [1.372, 5.433, 5.447], [4.016, 4.548, 5.328], [2.956, 5.472, 7.54], [5.168, 4.098, 7.614], [2.117, 0.875, 7.944], [8.565, 3.582, 14.19], [3.246, 7.139, 5.507], [9.157, 5.873, 8.573], [4.105, 9.176, 12.351], [4.471, 7.739, 22.732], [1.16, 4.29, 18.965], [0.974, 10.554, 22.687], [6.484, 2.707, 18.684], [9.19, 1.402, 16.408], [0.973, 3.934, 21.197], [4.474, 9.185, 21.21], [10.226, 3.806, 16.931], [6.225, 5.349, 20.716], [2.57, 10.63, 18.556], [6.628, 2.892, 16.749], [2.59, 9.309, 17.065], [4.472, 3.933, 21.2], [8.145, 5.287, 16.863], [0.886, 6.946, 15.508], [6.225, 10.598, 20.726], [0.972, 5.299, 22.672], [7.971, 10.553, 22.687], [7.975, 5.3, 22.672], [2.723, 5.347, 20.716], [7.847, 1.24, 18.84], [4.463, 6.68, 19.042], [1.168, 0.575, 13.929], [7.97, 2.495, 22.728], [7.974, 3.952, 19.076], [7.97, 7.74, 22.731], [7.906, 10.146, 14.51], [6.222, 6.595, 22.302], [9.65, 0.447, 18.62], [4.471, 2.493, 22.73], [0.973, 9.187, 21.213], [3.171, 5.251, 18.654], [8.461, 3.367, 16.094], [2.724, 2.819, 20.915], [9.723, 8.072, 20.921], [7.973, 9.186, 21.211], [9.722, 10.599, 20.731], [4.336, 8.067, 17.724], [6.222, 8.072, 20.92], [2.722, 10.6, 20.728], [9.722, 6.594, 22.302], [9.721, 1.352, 22.312], [2.722, 6.595, 22.302], [0.834, 9.482, 19.029], [9.737, 5.086, 18.483], [0.973, 2.495, 22.727], [1.607, 2.889, 17.02], [6.222, 1.348, 22.309], [0.764, 1.506, 18.352], [0.798, 8.148, 17.058], [2.789, 4.439, 16.758], [3.031, 10.508, 14.378], [4.761, 6.372, 16.144], [2.491, 6.884, 17.491], [4.603, 3.796, 19.047], [9.722, 2.82, 20.917], [4.477, 10.551, 22.684], [7.43, 7.369, 14.682], [4.474, 5.299, 22.673], [6.349, 8.142, 17.396], [10.24, 6.883, 18.171], [3.139, 1.674, 17.444], [2.732, 6.173, 15.438], [9.723, 5.347, 20.715], [6.221, 2.82, 20.916], [7.971, 3.934, 21.198], [2.723, 8.073, 20.92], [4.272, 9.562, 19.052], [6.713, 6.614, 16.339], [2.722, 1.35, 22.31], [9.336, 9.407, 17.245], [0.973, 7.74, 22.731], [5.308, 9.338, 14.702], [2.552, 4.832, 13.945], [9.967, 1.526, 13.339], [9.142, 10.3, 15.71], [10.761, 9.82, 15.191], [6.841, 8.843, 13.998], [4.854, 2.032, 14.829], [0.39, 3.862, 12.848], [0.648, 7.047, 12.394]]}, "run_times": ["melt and quench of 2 cells with the learned potential PET-MAD, 64 runs (153 atoms): 1,929 to 5,661 s each on 4 vCPUs (AMD EPYC, Intel Xeon).", "r²SCAN relaxation, 128 runs (153 atoms): 96 to 841 s each on 16 vCPUs (AMD EPYC, Intel Xeon).", "HSE06 single point, 4 runs (153 atoms): 446 to 728 s each on 16 vCPUs (AMD EPYC, Intel Xeon)."]}